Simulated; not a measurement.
{"formula": "RuAs2", "space_group": "Pnnm", "property": "core-level binding energy in X-ray photoemission", "of": {"line": "Ru 3d5/2"}, "method": {"name": "HSE06 without the valence electrons' spin–orbit coupling, with a core electron taken out of one atom in a supercell of 48 atoms, and the valence electrons relaxed (ΔSCF)", "program": "dft", "known_error": "In our tests without moments, this calculation in HSE06 put 15 measured lines of elements past Ti too low by 0.4 to 2.8 eV, so only differences between one element's crystals should be set against measurements."}, "notes": ["The hole leaves the supercell charged. The DFT code adds 0.11 eV for its periodic images, with the electrons' permittivity of 16.5 to 23.1 that it gives in r²SCAN.", "Counted from the valence band's top, an energy tells as much of that top as of the atom's charge, and a spectrum that is counted from the Fermi level would lie higher.", "The energies are the calculation's own, with no measured line to set their scale. In the supercell, the DFT code's search for a lower state of the electrons was off. Satellites, vibrations and surfaces are left out."], "values": {"binding_energy_from_the_valence_band_top_eV": 277.85, "counted_from": "the valence band's top"}, "structure": {"cell": {"a": 5.435, "b": 6.202, "c": 3.001}, "sites": [["Ru", "2a", 0, 0, 0], ["As", "4g", 0.1708, 0.3667, 0]], "relaxed_in": "r²SCAN", "starting_structure": "a measured one from the Crystallography Open Database"}, "ground_state": {"method": "r²SCAN", "program": "dft", "energy_above_hull_meV_per_atom": 0, "magnetic_order": "none"}, "notes_on_the_results": {"notes": ["The same calculation in plain r²SCAN gives 279.85 eV. Part of that difference is the core's own, and alike in all of the element's crystals.", "The energies include +0.11 eV, by which a finer search of the k-points moves their zero in the ground state's own functional.", "The remaining notes are on the crystal's structure and ground state.", "At its size, the gap in r²SCAN is typically 20 to 40% too narrow, by our tests, and can be under half the real one."]}, "run_times": {"this_property": ["HSE06 single point (6 atoms, 64 k-points): 42 s on 16 vCPUs (Intel Xeon).", "r²SCAN DFPT permittivity and Born charges with their ground state (6 atoms, 320 k-points, 1,280-point k-mesh for the field's response in a reduced basis): 2.1 min on 16 vCPUs (AMD EPYC).", "pydefect, image-charge correction: 2 s on 4 vCPUs (AMD EPYC).", "HSE06 ΔSCF core-level binding energy from a ground state and a spin-polarised core-hole run (48 atoms, 2×2×2 k-mesh): 20 min on 32 vCPUs (AMD EPYC).", "r²SCAN single point (6 atoms, 64 k-points): 3 s on 4 vCPUs (Intel Xeon).", "r²SCAN ΔSCF core-level binding energy from a ground state and a spin-polarised core-hole run (48 atoms, 2×2×2 k-mesh): 61 s on 16 vCPUs (Intel Xeon).", "Together these used 12 vCPU-hours."]}}